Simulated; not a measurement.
{"formula": "Mg4Ir3Cu", "space_group": "I4/mmm", "property": "orbital make-up of the electronic states", "method": {"name": "r²SCAN, with Löwdin's projections of the states", "program": "our DFT code", "known_error": "In our tests on 61 crystals, our DFT code and VASP agreed within 0.05 eV on a centre and 1 point on a share nine times in ten, but another choice of orbitals often changes a share by 10 to 60% of itself, and typically moves a centre by 0.1 eV, or by 0.3 for an early metal's d and 0.7 for a metal's p."}, "notes": ["Our DFT code projects the states on free atoms' orbitals, made orthogonal by Löwdin's method, and our own script averages over energy, so counts and shares are approximate.", "A shell's centre is the mean energy of the middle 80% of its filled states, over all its element's atoms, and its marks are the means around their 10% and 90% points. Its count includes its share of the bonds, so a formally empty shell has one too.", "Energies are from the Fermi level, and states are counted down to −12 eV. A shell may have gaps between its marks, so its centre is a mean and needn't be a level. Weight in a distant band can pull a mark far out, and the centre too.", "Densities of states are of both spins, and are converged to about 5%, except beside narrow peaks and in dips. Those at the Fermi level are averaged over about 0.1 eV, so beside a steep edge they take in its tail.", "These states are calculated without spin–orbit coupling, which would split Ir 5d."], "caution": "Some of these results are doubtful; see the notes after them.", "values": {"filled_shells": {"Ir 5d": {"electrons_per_atom": 8.7, "centre_eV": -2.0, "lower_mark_eV": -3.8, "upper_mark_eV": -0.6}, "Cu 3d": {"electrons_per_atom": 9.8, "centre_eV": -2.89, "lower_mark_eV": -3.6, "upper_mark_eV": -2.0}}, "states_at_the_fermi_level_per_eV_per_atom": 0.42, "mean_states_per_eV_per_atom_in_ranges_from_the_fermi_level": {"−1.5 to 0 eV": 1.03, "−0.3 to 0 eV": 0.54, "0 to 0.3 eV": 0.33, "0 to 1.5 eV": 0.26}, "shares_at_the_fermi_level_percent": {"Ir 5d": 54, "Cu 3d": 3, "the rest": 43}, "states_at_the_fermi_level_per_eV_per_atom_of_its_element": {"Ir 5d": 0.6, "Cu 3d": 0.1}}, "structure": {"cell": {"a": 4.393, "c": 12.249}, "sites": [["Mg", "8g", 0, 0.5, 0.1266], ["Ir", "2a", 0, 0, 0], ["Ir", "4e", 0, 0, 0.2489], ["Cu", "2b", 0, 0, 0.5]], "relaxed_in": "r²SCAN", "starting_structure": "a calculated one from the Alexandria database"}, "ground_state": {"method": "r²SCAN", "program": "our DFT code", "energy_above_hull_meV_per_atom": 56, "magnetic_order": "none"}, "notes_on_the_results": {"notes": ["Within 1.5 eV of the Fermi level the density of states, per eV and atom and averaged over about 0.1 eV, is highest (1.72) at −1.00 eV. Within 1.5 eV of the Fermi level it is lowest (0.21) at +0.70 eV.", "The rest of the states lies in shells that aren't named, such as most elements' outer s, or in no orbital, as between the atoms. At the Fermi level it is so large that the named shells are a poor description. Most metals' empty p shells aren't projected on, so their neighbours' counts and shares take in part of that weight."]}, "run_times": {"this_property": ["Our DFT code, r²SCAN single point with density of states (8 atoms, 9×9×9 k-mesh, 16×16×16 k-mesh for the density of states): 8 s on 16 vCPUs (AMD EPYC)."]}}